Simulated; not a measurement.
{"formula": "Cs3NaPt2(CN)8·3H2O", "space_group": "C2/c", "property": "band gap", "method": {"name": "HSE06, without phonons or spin–orbit coupling, but for the values that name the coupling", "program": "dft", "known_error": "We have no test on such crystals, and in our tests on nine compounds of Pd, Pt or Ir without moments, none an oxide, fluoride or chloride, HSE06 missed the measured gap by 0.3 eV on average, either way."}, "notes": ["If this gap lies between the filled and the empty d levels of Pt, excitations within that shell can absorb light far below it.", "The change that spin–orbit coupling makes to the gap is from HSE06 made self-consistent with it.", "HSE06's band edges weren't searched for again with the coupling, so its gap with that may really be narrower.", "Coordinates of k are in the reciprocal axes of the conventional cell."], "caution": "The crystal's structure or ground state is in some doubt; see the notes after the results.", "structure": {"cell": {"a": 17.391, "b": 6.99, "c": 18.188, "beta": 118.66}, "sites": [["Cs", "4e", 0, 0.6728, 0.25], ["Cs", "8f", 0.1118, 0.2657, 0.4826], ["Na", "4c", 0.25, 0.25, 0], ["Pt", "8f", 0.2348, 0.0181, 0.7427], ["C", "8f", 0.1096, 0.0297, 0.6574], ["C", "8f", 0.1414, 0.4786, 0.1696], ["C", "8f", 0.1973, 0.0171, 0.8295], ["C", "8f", 0.2264, 0.4858, 0.3431], ["O", "4e", 0, 0.2459, 0.25], ["O", "8f", 0.1157, 0.261, 0.9983], ["N", "8f", 0.0354, 0.0484, 0.6107], ["N", "8f", 0.069, 0.4729, 0.1164], ["N", "8f", 0.1734, 0.017, 0.8794], ["N", "8f", 0.2019, 0.4913, 0.3924], ["H", "8f", 0.0504, 0.1628, 0.2697], ["H", "8f", 0.0634, 0.191, 0.959], ["H", "8f", 0.103, 0.3016, 0.0423]], "relaxed_in": "r²SCAN+rVV10", "starting_structure": "a measured one from the Crystallography Open Database"}, "values": {"band_gap_eV": 3.17, "gap_type": "direct", "valence_top_at": "zone-boundary point k = (1, 0, −1)", "conduction_bottom_at": "zone-boundary point k = (1, 0, −1)", "least_direct_gap_eV": 3.17, "band_gap_with_spin_orbit_eV": 2.99, "least_direct_gap_with_spin_orbit_eV": 2.99}, "ground_state": {"method": "r²SCAN+rVV10", "program": "dft", "energy_above_hull_meV_per_atom": 98, "band_gap_eV": 2.33, "band_gap_with_spin_orbit_eV": 2.17, "magnetic_order": "none"}, "notes_on_the_results": {"notes": ["The remaining notes are on the crystal's structure and ground state.", "Its volume ends 5% smaller than in the measured structure from which it began.", "The ground state's band edges weren't searched for again with spin–orbit coupling, so its gap with that may be too wide."]}, "run_times": {"this_property": ["HSE06 single point with band energies, 2 runs (62 atoms): 25 s (5 k-points, bands at 1 k-point) and 48 s (9 k-points, bands at 3 k-points) on 32 vCPUs (AMD EPYC).", "HSE06+SOC single point with band energies (62 atoms, 5 k-points, bands at 1 k-point): 1.7 min on 32 vCPUs (AMD EPYC).", "Together these used 94 vCPU-minutes."]}}